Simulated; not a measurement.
{"formula": "K3CePu3Se8", "space_group": "R-3m", "property": "Bader charges", "method": {"name": "r²SCAN+rVV10, with Bader's analysis of the density", "program": "our DFT code", "known_error": "In our tests on over 100 crystals, our DFT code's and VASP's mean charges of an element differed by 0.01 e in the median, and by about 0.3 e at most, in perchlorates, where our DFT code's match a calculation with all the electrons."}, "notes": ["Sites are numbered by element in the order of the structure's list, and are given only where an element's atoms differ by 0.05 e or more.", "A Bader charge is not an oxidation state: in a salt it's usually smaller, and in an alloy it also counts how the atoms share the space.", "Our own script averages the atoms' charges, and gives any maximum of the density on a bond between two like atoms of a non-metal or metalloid to those atoms.", "Electrons between the atoms, as in an electride, count as an atom's unless the density has a maximum there.", "The values leave out spin–orbit coupling.", "The remaining notes are on the crystal's structure and ground state.", "r²SCAN leaves the 4f electron of trivalent Ce at the Fermi level, which can make an insulator a metal. A partly filled 4f shell has several states in r²SCAN, and a calculation can end in one that is up to 0.1 eV per atom above the lowest.", "A partly filled 5f shell has several states in r²SCAN, and a calculation can end in one that is up to 0.1 eV per atom above the lowest, with another gap and another ranking of the magnetic orders.", "r²SCAN+rVV10 can give a metal moments that are too large, or that the real one lacks, and can choose the wrong order."], "caution": "The crystal's structure or ground state is in some doubt; see the notes after the results.", "values": {"mean_charges_e": {"K": 0.81, "Ce": 1.84, "Pu": 1.78, "Se": -1.2}, "charges_of_unlike_sites_e": {"Se1": -1.24, "Se2": -1.19}, "mean_basin_volumes_Å3": {"K": 22.1, "Ce": 20.2, "Pu": 21.4, "Se": 39.5}}, "structure": {"cell": {"a": 8.509, "c": 22.708}, "sites": [["K", "9d", 0.5, 0, 0.5], ["Ce", "3a", 0, 0, 0], ["Pu", "9e", 0.5, 0, 0], ["Se", "6c", 0, 0, 0.2634], ["Se", "18h", 0.1659, 0.8341, 0.5982]], "relaxed_in": "r²SCAN+rVV10", "starting_structure": "a calculated one from the Alexandria database"}, "ground_state": {"method": "r²SCAN+rVV10", "program": "our DFT code", "energy_above_hull_meV_per_atom": 25, "magnetic_order": "ferromagnetic", "kind_of_order_is_decided_in_this_method": false}, "notes_on_the_results": {"notes": ["The remaining notes are on the crystal's structure and ground state.", "The ground state's moments on plutonium are the spins alone, without the orbital moments that spin–orbit coupling brings. The real moments on plutonium, and their order, may be quite different, or they may vanish.", "The magnetic order is undecided, since the lowest states are too close to rank with confidence.", "The ground state's Fermi level lies less than 0.1 eV below a gap of about 0.5 eV, with 1 hole between them for every 15 atoms. r²SCAN puts the filled 5f levels of plutonium too high and the empty ones too low, which can close a gap, and then makes its magnetic order unreliable.", "Spin–orbit coupling takes the ground state's density of states at the Fermi level from 0.90 to 1.73 per eV per atom. So large a change may come from a sharp peak, and is then unreliable."]}, "run_times": {"this_property": ["Our DFT code, r²SCAN+rVV10 single point with Bader charges (15 atoms, 256 k-points, spin-polarised): 3.4 min on 16 vCPUs (Intel Xeon)."]}}